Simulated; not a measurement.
{"formula": "CsAuTe", "space_group": "Pmma", "property": "Seebeck coefficient against doping and temperature", "of": {"carriers": "holes"}, "method": {"name": "Boltzmann equation at a constant relaxation time, on HSE06's bands with spin–orbit coupling, as our own script fitted them to its levels and r²SCAN's", "program": "The DFT code and BoltzTraP2 26.3.1", "known_error": "In our only tests with gaps over 1 eV in r²SCAN, on three oxides and TiCoSb, whose gaps reach 2.2 eV, it fell short of all 14 measured coefficients, typically by a third."}, "notes": ["BoltzTraP2 interpolated the bands from 114 k-points that symmetry leaves distinct, and misses further points near the edges by about 1 meV.", "Each mass is that of one parabolic band with as many holes and the same conductivity or Seebeck coefficient.", "The values without an axis are for grains of all orientations side by side.", "While one sign of carrier conducts, the coefficient depends on how the relaxation time changes with energy, and not on its length. The second set of values has scattering in proportion to the density of states, which in doped crystals missed measurements by more, nearly always falling short, and sometimes had the wrong sign.", "Doping only moves the Fermi level in the static crystal's bands, which is crude at 10²¹ per cm³. Phonon drag and polarons are left out, and whether the crystal can be so doped or so heated isn't calculated.", "The remaining notes are on the crystal's structure and ground state.", "The gap in r²SCAN+rVV10 is typically 20 to 30% too narrow, by our tests.", "With spin–orbit coupling a gap in r²SCAN+rVV10 is usually too narrow, so it needn't be nearer the real one than the gap without."], "caution": "Some of these results are doubtful; see the notes after them.", "structure": {"cell": {"a": 6.051, "b": 5.32, "c": 7.247}, "sites": [["Cs", "2e", 0.25, 0, 0.2882], ["Au", "2b", 0, 0.5, 0], ["Te", "2f", 0.25, 0.5, 0.7054]], "relaxed_in": "r²SCAN+rVV10", "starting_structure": "a measured one from the Crystallography Open Database"}, "values": {"net_doping_per_cm3": [1e+18, 1e+19, 1e+20, 1e+21], "seebeck_coefficient_microvolt_per_K": {"300 K": [456, 265, 116, 28], "600 K": [571, 375, 194, 61], "900 K": [635, 438, 247, 93]}, "seebeck_coefficient_with_scattering_by_density_of_states_microvolt_per_K": {"300 K": [385, 195, 45, -1], "600 K": [486, 290, 114, 10], "900 K": [550, 353, 166, 28]}, "seebeck_coefficient_by_axis_microvolt_per_K": {"a": {"300 K": [465, 274, 131, 32], "600 K": [588, 392, 209, 69], "900 K": [652, 454, 263, 105]}, "b": {"300 K": [459, 266, 115, 24], "600 K": [569, 373, 191, 49], "900 K": [628, 430, 238, 73]}, "c": {"300 K": [432, 238, 71, 18], "600 K": [518, 322, 137, 49], "900 K": [583, 386, 198, 102]}}, "conductivity_over_relaxation_time_1e18_per_ohm_m_s": {"300 K": [0.038, 0.37, 3.2, 18], "600 K": [0.03, 0.3, 2.8, 17], "900 K": [0.025, 0.25, 2.3, 16]}, "conductivity_over_relaxation_time_by_axis_1e18_per_ohm_m_s": {"a": {"300 K": [0.047, 0.46, 4.4, 31], "600 K": [0.043, 0.42, 4.1, 30], "900 K": [0.038, 0.37, 3.6, 28]}, "b": {"300 K": [0.045, 0.44, 3.9, 21], "600 K": [0.036, 0.36, 3.3, 20], "900 K": [0.029, 0.29, 2.7, 17]}, "c": {"300 K": [0.021, 0.2, 1.4, 2.7], "600 K": [0.012, 0.12, 0.92, 2.8], "900 K": [0.0078, 0.077, 0.65, 2.9]}}, "undoped_seebeck_coefficient_microvolt_per_K": {"900 K": -543}, "undoped_seebeck_coefficient_with_scattering_by_density_of_states_microvolt_per_K": {"900 K": -853}, "undoped_seebeck_coefficient_by_axis_microvolt_per_K": {"a": {"900 K": -647}, "b": {"900 K": -122}, "c": {"900 K": -716}}, "undoped_conductivity_over_relaxation_time_1e18_per_ohm_m_s": {"900 K": 0.00019}, "undoped_conductivity_over_relaxation_time_by_axis_1e18_per_ohm_m_s": {"a": {"900 K": 0.00036}, "b": {"900 K": 0.00012}, "c": {"900 K": 8.5e-05}}, "undoped_carriers_of_each_sign_per_cm3": {"900 K": 1800000000000000.0}, "fermi_level_below_the_valence_band_top_eV": {"300 K": [-0.07, -0.01, 0.09, 0.3], "600 K": [-0.21, -0.09, 0.05, 0.28], "900 K": [-0.38, -0.2, -0.01, 0.26]}, "conductivity_mass_in_electron_masses": {"300 K": [0.75, 0.76, 0.87, 1.5], "600 K": [0.93, 0.93, 1.0, 1.6], "900 K": [1.1, 1.1, 1.2, 1.8]}, "seebeck_mass_in_electron_masses": {"300 K": [0.75, 0.77, 0.93, 0.93], "600 K": [0.91, 0.92, 0.98, 1.0], "900 K": [1.0, 1.0, 1.0, 1.1]}, "highest_power_factor_over_relaxation_time_1e10_W_per_m_K2_s": {"300 K": 4.5, "600 K": 11, "900 K": 17}, "doping_at_that_power_factor_per_cm3": {"300 K": 2e+20, "600 K": 2e+20, "900 K": 3e+20}, "seebeck_coefficient_at_that_power_factor_microvolt_per_K": {"300 K": 95, "600 K": 148, "900 K": 162}, "with_a_coefficient_of_at_least_100_microvolt_per_K": {"highest_power_factor_over_relaxation_time_1e10_W_per_m_K2_s": {"300 K": 4.5}, "doping_at_that_power_factor_per_cm3": {"300 K": 1e+20}, "seebeck_coefficient_at_that_power_factor_microvolt_per_K": {"300 K": 100}}, "gap_of_these_bands_eV": 1.64}, "ground_state": {"method": "r²SCAN+rVV10", "program": "dft", "energy_above_hull_meV_per_atom": 0, "magnetic_order": "none"}, "notes_on_the_results": {"notes": ["The bands are r²SCAN's, corrected by a fit to HSE06's own levels at 55 k-points. Near the edges the fit misses a point that is left out of it by about 2 meV, on average.", "The bands have a gap of 1.64 eV, against a gap of 1.31 eV in r²SCAN with spin–orbit coupling.", "Within 0.3 eV of their top, the valence bands have maxima at Γ (one valley).", "The undoped values hang on the gap, and the coefficient above all on the assumption that electrons and holes have the same relaxation time. At 900 K they hold only for a perfect crystal, since a real one's defects can outnumber so few carriers. At 900 K the coefficient can be tens of μV/K off, since the sums count no state over 18 kT from the Fermi level. At 300 and 600 K the gap is too wide for the sums to give them.", "The highest power factor is sought among the dopings of 10¹⁷ to 10²¹ per cm³ that give the coefficient the carriers' own sign, and leave the Fermi level within 0.5 eV of the gap. At 300 K its coefficient is under 100 μV/K in size, so the carriers' own conduction of heat would leave a poor thermoelectric.", "The remaining notes are on the crystal's structure and ground state.", "Learned potentials relaxed some other structures of this formula and put them higher, and DFT didn't calculate them, so one may still be lower."]}, "run_times": {"this_property": ["r²SCAN single point, 2 runs (6 atoms): 5 s (48 k-points) and 13 s (180 k-points) on 4 vCPUs (Intel Xeon 6975P-C).", "r²SCAN single point with band energies, 2 runs (6 atoms, 48 k-points): 5 s (bands at 4 k-points) and 13 s (bands at 72 k-points) on 4 vCPUs.", "r²SCAN+SOC single point with band energies, 3 runs (6 atoms, 48 k-points): from 12 s (bands at 42 k-points) to 26 s (bands at 76 k-points) on 16 vCPUs (AMD EPYC), summing to 51 s.", "r²SCAN+SOC single point with band energies (6 atoms, 48 k-points, bands at 9 k-points): 15 s on 4 vCPUs (AMD EPYC).", "Gaussian-process model of a hybrid's correction to the bands, 3 runs: 1 s each on 4 vCPUs (Intel Xeon), summing to 3 s.", "HSE06+SOC single point with band energies, 2 runs (6 atoms, 16 k-points, light settings): 53 s (bands at 20 k-points) and 80 s (bands at 26 k-points) on 16 vCPUs (AMD EPYC).", "BoltzTraP2, band interpolation and Boltzmann transport (6 atoms, 6 bands, 114 irreducible k-points): 4 s on 4 vCPUs (Intel Xeon).", "BoltzTraP2, band interpolation and search for valleys (6 atoms, 6 bands, 114 irreducible k-points): 2 s on 4 vCPUs (Intel Xeon).", "Together these used 53 vCPU-minutes."]}}